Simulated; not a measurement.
{"formula": "La4CeTh3N8", "space_group": "R-3m", "property": "relaxed structure and formation energy", "method": {"name": "r²SCAN", "program": "our DFT code", "known_error": "On compounds other than oxides and halides in our tests, it missed measured formation enthalpies by 0.06 eV per atom and volumes by 1.6% on average. Its competing phases and elements may have used any of our builds. Put on one zero, their energies agreed within 0.13 meV per atom in nine of ten, but about one magnetic run in fifty ended in another state."}, "notes": ["A learned potential took the relaxation's first steps, and DFT finished it. No distortion of lower symmetry was looked for, except any that an order of spins or orbitals brings, so the crystal may be unstable against one.", "The values with spin–orbit coupling rest on a further run, with no atom moved and the spins started along c. All the others leave it out. In our tests on ThN and ThTe, the coupling raised the formation energy by 0.01 eV per atom in our DFT code, but by 0.06 and 0.03 in VASP.", "The hull is built from a list of measured and predicted phases of these elements, in the same method. Most of those were relaxed by a learned potential and then loosely by DFT, which in a few left the potential's cell as it was.", "In our tests the cohesive energies of Th to Cm missed by up to 1 eV per atom.", "The states at the Fermi level are averaged over about 0.1 eV.", "A label such as La1 counts that element's sites, in the structure's order.", "The formation energy is relative to double hcp La, fcc Ce, fcc Th and N₂ molecules.", "Our list of phases has no other structure of this formula, so none was compared.", "r²SCAN leaves the 4f electron of trivalent Ce at the Fermi level, which can make an insulator a metal. A partly filled 4f shell has several states in r²SCAN, and a calculation can end in one that is up to 0.1 eV per atom above the lowest.", "Thorium has no stable isotope, so this crystal is radioactive.", "r²SCAN can give a metal moments that are too large, or that the real one lacks, and can choose the wrong order.", "The moment on Ce is the spin alone, without the orbital moment, which opposes the spin and is usually larger."], "structure": {"cell": {"a": 7.379, "c": 18.148}, "sites": [["La", "3a", 0, 0, 0], ["La", "9e", 0.5, 0, 0], ["Ce", "3b", 0, 0, 0.5], ["Th", "9d", 0.5, 0, 0.5], ["N", "6c", 0, 0, 0.2423], ["N", "18h", 0.1644, 0.8356, 0.0903]], "relaxed_in": "r²SCAN", "before_relaxation": {"source": "a calculated one from the Alexandria database", "space_group": "R-3m", "cell": {"a": 7.376, "c": 18.147}, "sites": [["La", "3a", 0, 0, 0], ["La", "9e", 0.5, 0, 0], ["Ce", "3b", 0, 0, 0.5], ["Th", "9d", 0.5, 0, 0.5], ["N", "6c", 0, 0, 0.2423], ["N", "18h", 0.1666, 0.8334, 0.091]]}}, "values": {"formation_energy_eV_per_atom": -1.684, "energy_above_hull_meV_per_atom": 0, "cohesive_energy_eV_per_atom": 6.42, "band_gap_eV": 0.0, "states_at_fermi_level_per_eV_per_atom": 0.4, "unenhanced_sommerfeld_coefficient_mJ_per_K2_per_mol_of_atoms": 0.95, "density_g_per_cm3": 8.75, "volume_Å3_per_atom": 17.83, "magnetic_order": "antiferromagnetic", "kind_of_order_is_decided_in_this_method": true, "net_moment_μB_per_formula_unit": 0.0, "formation_energy_with_spin_orbit_eV_per_atom": -1.685, "band_gap_with_spin_orbit_eV": 0.0, "states_at_fermi_level_with_spin_orbit_per_eV_per_atom": 0.4, "dimensions_of_bonding": 3, "is_polar": false, "nearest_neighbours_Å": {"Th–N": 2.53, "Ce–N": 2.57, "La–N": 2.67}, "neighbours": {"La1": "6 N at 2.67 Å, 6 La at 3.69 Å and 6 Th at 3.70 Å [LaN₆ octahedron, angles 86 to 94°]", "La2": "6 N at 2.70 Å, 6 La at 3.69 Å, 4 Th at 3.70 Å and 2 Ce at 3.70 Å [LaN₆ octahedron, angles 86 to 94°]", "Ce": "6 N at 2.57 Å, 6 Th at 3.69 Å and 6 La at 3.70 Å [CeN₆ octahedron, angles 86 to 94°]", "Th": "6 N at 2.53 Å, 4 Th at 3.69 Å, 2 Ce at 3.69 Å and 6 La at 3.70 Å [ThN₆ octahedron, angles 86 to 94°]", "N1": "3 Th at 2.53 Å and 3 La at 2.70 Å", "N2": "2 Th at 2.53 Å, 1 Ce at 2.57 Å and 3 La (1 at 2.67 and 2 at 2.70 Å)"}, "lowest_mixture_of_other_formulas": [{"formula": "LaThN2", "space_group": "R-3m", "share_of_atoms": 0.5, "formation_energy_eV_per_atom": -1.697, "structure_is_from": "the Materials Project"}, {"formula": "La2ThN3", "space_group": "P-3m1", "share_of_atoms": 0.375, "formation_energy_eV_per_atom": -1.66, "structure_is_by_analogy": true}, {"formula": "CeN", "space_group": "Fm-3m", "share_of_atoms": 0.125, "formation_energy_eV_per_atom": -1.7, "structure_is_from": "the Materials Project"}], "energy_above_that_mixture_meV_per_atom": 0}, "notes_on_the_results": {"notes": ["Through its 6 N, La1 shares edges with 6 La and 6 Th, and corners with 6 Ce. Through its 6 N, La2 shares edges with 6 La, 2 Ce and 4 Th, and corners with 6 Th. Through its 6 N, Ce shares edges with 6 La and 6 Th, and corners with 6 La. Through its 6 N, Th shares edges with 6 La, 2 Ce and 4 Th, and corners with 6 La."]}, "run_times": {"relaxation_and_ground_state": ["The learned potential PET-MAD, first guess at the structure, which DFT may not use (16 atoms): 12 s on 4 vCPUs (AMD EPYC).", "Our DFT code, r²SCAN single point, 8 runs: from 11 s (16 atoms, 5×5×5 k-mesh, light settings) to 18 s (16 atoms, 50 k-points, spin-polarised, light settings) on 4 vCPUs (AMD EPYC), summing to 2.0 min.", "Our DFT code, r²SCAN single point, 8 runs (spin-polarised): from 7 s (32 atoms, 25 k-points, light settings) to 54 s (32 atoms, 512 k-points) on 16 vCPUs, summing to 3.4 min.", "Our DFT code, r²SCAN relaxation (16 atoms, 5×5×5 k-mesh, spin-polarised, 7 steps): 34 s on 16 vCPUs (Intel Xeon).", "Our DFT code, r²SCAN single point with band energies (32 atoms, 512 k-points, bands at 48 k-points, spin-polarised): 4.8 min on 16 vCPUs (Intel Xeon).", "Our DFT code, r²SCAN single point with density of states (32 atoms, 32 k-points, 256-point k-mesh for the density of states, spin-polarised): 20 s on 16 vCPUs (AMD EPYC).", "Our DFT code, r²SCAN+SOC single point with density of states (32 atoms, 32 k-points, 256-point k-mesh for the density of states): 69 s on 16 vCPUs (AMD EPYC).", "Together these used 2.9 vCPU-hours."]}}